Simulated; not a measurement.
{"formula": "Na2ErPuO6", "space_group": "R-3", "property": "effective masses", "method": {"name": "r²SCAN without spin–orbit coupling or phonons, as the bare bands' conductivity masses, averaged over each edge's carriers at 300 K", "program": "Our DFT code and BoltzTraP2 26.3.1"}, "notes": ["A carrier's mass is the harmonic mean over directions.", "The distance to the next band is the least at one k-point, among the states within 0.1 eV of the edge.", "The masses are averaged over magnetic domains.", "Real 4f levels, which are left out, can lie within the gap, and then take the place of a band edge.", "The moments are held in their order, which a real crystal may have lost at 300 K. Another order, even of nearly the same energy, can halve or double a heavy mass.", "In reality an actinide's 5f bands are much changed by spin–orbit coupling and by correlation, which are left out, so the figures for any edge that is made of them are only a rough guide.", "The remaining notes are on the crystal's structure and ground state.", "Er is calculated as trivalent, with its 4f electrons held in the core, so their moment and levels are left out. Its PAW file is pslibrary's, regenerated with an added f projector that was set by agreement with VASP.", "A partly filled 5f shell has several states in r²SCAN, and a calculation can end in one that is up to 0.1 eV per atom above the lowest, with another gap and another ranking of the magnetic orders.", "r²SCAN puts the filled 5f levels of plutonium too high and the empty ones too low, so the real gap may be much wider than r²SCAN's, as it was by 1.5 to 2 eV in our tests of three dioxides.", "With spin–orbit coupling a gap in r²SCAN is usually too narrow, so it needn't be nearer the real one than the gap without.", "The ground state's values with spin–orbit coupling are our DFT code's without it, plus the changes that VASP finds in r²SCAN, since our DFT code can't add it with our PAW files that hold 4f electrons in the core.", "r²SCAN can choose the wrong magnetic order, or give one to a crystal that really has none."], "caution": "Some of these results are doubtful; see the notes after them.", "structure": {"cell": {"a": 5.745, "c": 14.215}, "sites": [["Na", "6c", 0, 0, 0.2613], ["Er", "3a", 0, 0, 0], ["Pu", "3b", 0, 0, 0.5], ["O", "18f", 0.0235, 0.419, 0.2479]], "relaxed_in": "r²SCAN", "starting_structure": "a calculated one from the Alexandria database"}, "values": {"electron_mass_mₑ": 7.6, "electron_masses_by_direction_mₑ": {"in the ab plane": 8.2, "along c": 6.5}, "electron_density_of_states_mass_mₑ": 9.9, "effective_density_of_conduction_states_at_300_K_per_cm3": 7.8e+20, "distance_to_the_next_conduction_band_of_its_spin_eV": 0.0, "hole_mass_mₑ": 3.2, "hole_density_of_states_mass_mₑ": 9.4, "effective_density_of_valence_states_at_300_K_per_cm3": 7.3e+20, "distance_to_the_next_valence_band_of_its_spin_eV": 0.0}, "ground_state": {"method": "r²SCAN", "program": "our DFT code", "energy_above_hull_meV_per_atom": 32, "magnetic_order_without_4f_moments": "antiferromagnetic"}, "notes_on_the_results": {"notes": ["The magnetic cell is twice as large as the crystal's primitive cell. That folds the bands, so the next band can be the same one, brought from another wavevector.", "The remaining notes are on the crystal's structure and ground state.", "The ground state's moments on plutonium are the spins alone, without the orbital moments that spin–orbit coupling brings. The real moments on plutonium, and their order, may be quite different, or they may vanish.", "The ground state's band edges weren't searched for again with spin–orbit coupling, so its gap with that may be too wide."], "on_the_method": {"known_error": "We have no test on magnets or on bands as narrow as its electrons' and holes', whose masses depend strongly on the functional, and whose real carriers often hop as small polarons."}}, "run_times": {"this_property": ["Our DFT code, r²SCAN single point with band energies, 6 runs (20 atoms, 200 k-points, spin-polarised): from 50 s (bands at 114 k-points) to 4.6 min (bands at 320 k-points) on 16 vCPUs, summing to 11 min.", "BoltzTraP2, band interpolation and Boltzmann transport (20 atoms, 34 bands, 638 irreducible k-points): 27 s on 4 vCPUs (AMD EPYC).", "Together these used 3.0 vCPU-hours."]}}